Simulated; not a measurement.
{"formula": "MnCoAl2", "space_group": "I4/mmm", "property": "optical response and colour of a metal", "method": {"name": "r²SCAN", "program": "dft", "known_error": "In our tests on 21 metals, its reflectance near 633 nm missed the measured one by 4 percentage points in the median, but by 19 to 28 in copper, TiN and AuAl₂, and in an earlier test by 38 in VN."}, "notes": ["The spectrum is that of independent particles, without local fields or spin–orbit coupling. The free electrons' damping isn't calculated, but taken as 0.1 eV. The transitions between bands are smeared by 0.1 eV, and their lifetimes, which would smooth peaks and dips, are left out.", "A reflectance is a flat surface's at normal incidence, and the colour is that of its mirror reflection in daylight. They and ε are means over polarisations. The film is free-standing and has that mean ε, and the sunlight is AM1.5G. The sphere is far smaller than the wavelength, and a value for a range is a mean over photon energy.", "These are the figures of the magnetic order that is given, and can change much with that order. The plasma energy and colour can be far off if the moments are false.", "The lowest plasmon is taken as the first energy at which ε₁ rises through zero with an ε₂ under 2, or under 5 if that zero is sharp. The strongest peak of energy loss can lie far higher. Over 8 eV ε₁ often grazes zero, so the plasmon can be many eV wide, and another zero could have counted. Its energy hasn't been tested against measurement.", "The remaining notes are on the crystal's structure and ground state.", "r²SCAN puts the magnetic metals Cr, Fe and Co too low in energy beside many of their compounds, so one that has been made can seem unstable, most of all where that element is among its competing phases.", "r²SCAN can give a metal moments that are too large, or that the real one lacks, and can choose the wrong order."], "caution": "The crystal's structure or ground state is in some doubt; see the notes after the results.", "structure": {"cell": {"a": 3.939, "c": 6.465}, "sites": [["Mn", "2a", 0, 0, 0], ["Co", "2b", 0, 0, 0.5], ["Al", "4d", 0, 0.5, 0.25]], "relaxed_in": "r²SCAN", "starting_structure": "a calculated one from the Alexandria database"}, "values": {"unscreened_plasma_energy_of_free_electrons_eV": 3.08, "least_unscreened_plasma_energy_over_polarisations_eV": 2.45, "polarisation_of_plasmon_and_onset": "across c", "lowest_plasmon_eV": 18.69, "interband_onset_eV": null, "reflectance_percent": {"450 nm": 52, "550 nm": 52, "633 nm": 56, "650 nm": 56}, "permittivity_at_633_nm": {"ε1": 3.9, "ε2": 31}, "interband_ε2": {"0.5 eV": 36, "0.75 eV": 25, "1 eV": 19, "1.25 eV": 21, "1.5 eV": 25, "2 eV": 30, "3 eV": 12, "5 eV": 8.8}, "colour_CIELAB": {"L*": 78, "a*": 3, "b*": 2, "C*": 3}, "sunlight_absorbed_by_an_opaque_piece_percent": 46, "daylight_through_a_10_nm_film_percent": 20, "width_of_hyperbolic_range_eV": 0.0, "absorption_of_a_small_sphere_in_water_um2_per_um3": {"400 to 700 nm": 14, "700 to 1350 nm": 4.3}, "mean_interband_ε2_from_800_to_2500_nm": 24}, "ground_state": {"method": "r²SCAN", "program": "dft", "energy_above_hull_meV_per_atom": 80, "magnetic_order": "antiferromagnetic", "kind_of_order_is_decided_in_this_method": false}, "notes_on_the_results": {"notes": ["The free electrons' plasma energy is 3.08 eV (3.4 across c and 2.4 along c). The plasmon is given for light polarised across c, where the crystal conducts best. That polarisation's ε₁ first rises through zero at 0.90 eV, but with an ε₂ of 23 that is too damped to count as a plasmon. The lowest zero that is sharp, or has little loss, is the plasmon at 18.69 eV.", "Up to 8 eV, the mean ε₂ of the transitions between bands has a local peak of 30 at 1.9 eV. For light polarised across c, the ε₂ of the transitions between bands is already over 1 at 0.3 eV, the lowest energy that is looked at, so no onset is given. A clear window, in which it stays under 1 just above the plasmon, is looked for only where the plasmon lies under 5 eV.", "At 633 nm, by axis, ε is 1.7 + 19i across c and 8.2 + 55i along c. Depending on the polarisation, it reflects 51% across c and 67% along c, a contrast of 16 points.", "The absorption of a small sphere of it in water has no strong, clear peak between 0.5 and 5 eV, but rises to 50 μm² per μm³ by 5 eV. The sphere's plasmon needs ε₁ near −3.5 and a small ε₂.", "From 2.01 eV to 5.09 eV, ε₁ is negative for one polarisation and positive for another, and that is the widest of several such stretches. But to count as hyperbolic it has to be larger in size than ε₂ in both, and no such range is 0.05 eV wide. Within that stretch it comes nearest at 3.26 eV, where ε is 3.5 + 10i across c and −3.8 + 11i along c.", "The remaining notes are on the crystal's structure and ground state.", "The crystal's relaxation began in space group Fm-3m with 4 atoms in the primitive cell, and didn't keep that symmetry.", "Another structure of this formula, one from the Materials Project in space group P4/mmm, lies 59 meV per atom below the crystal.", "The magnetic order is undecided, since the lowest states are too close to rank with confidence.", "Against the structure on which the magnetic orders were first compared, the lowest one's relaxation strains the crystal by up to 9.2%."]}, "run_times": {"this_property": ["r²SCAN single point with independent-particle optics (8 atoms, 2,048 k-points, 92 bands, k·p interpolation between the k-points, spin-polarised): 65 s on 16 vCPUs (AMD EPYC)."]}}